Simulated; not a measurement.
{"formula": "Sc3Mg3PdPt2", "space_group": "P-62m", "property": "plasma frequency and Fermi velocity", "method": {"name": "r²SCAN", "program": "The DFT code and BoltzTraP2 26.3.1", "known_error": "In our tests on 28 metals, its plasma frequencies missed the measured ones by 13% in the median and were mostly too high, most of all in the magnets Fe and FeSn, at 1.7 and 2.6 times the measured."}, "notes": ["BoltzTraP2 interpolated the bands from 1750 irreducible k-points. The sums over the Fermi surface are at 300 K, without spin–orbit coupling. The plasma frequency is Drude's, unscreened. All electrons are taken to have one mean free path λ, which isn't calculated. Correlations that make electrons heavier are left out."], "values": {"plasma_frequency_eV": 3.16, "rms_fermi_velocity_1e5_m_per_s": 2.74, "resistivity_times_mean_free_path_1e-16_ohm_m2": 15.9, "lowest_plasma_frequency_eV": 2.52, "highest_plasma_frequency_eV": 4.15, "resistivity_times_mean_free_path_along_best_axis_1e-16_ohm_m2": 8.83, "resistivity_times_mean_free_path_along_worst_axis_1e-16_ohm_m2": 26.5}, "structure": {"cell": {"a": 7.185, "c": 3.806}, "sites": [["Sc", "3f", 0.4131, 0, 0], ["Mg", "3g", 0.747, 0, 0.5], ["Pd", "1a", 0, 0, 0], ["Pt", "2d", "1/3", "2/3", 0.5]], "relaxed_in": "r²SCAN", "starting_structure": "a calculated one from the Open Quantum Materials Database"}, "ground_state": {"method": "r²SCAN", "program": "dft", "energy_above_hull_meV_per_atom": 14, "magnetic_order": "none"}, "notes_on_the_results": {"notes": ["The plasma frequency is 2.52 eV in the ab plane and 4.15 along c, with a root mean square of 3.16. On their own k-mesh, these sums have 0.96 states per eV and atom at the Fermi level.", "The resistivity times λ is 26.5 × 10⁻¹⁶ Ω m² in the ab plane and 8.83 along c, with a harmonic mean of 15.9."]}, "run_times": {"this_property": ["r²SCAN single point with band energies, 2 runs (9 atoms, 360 k-points): 18 s (bands at 56 k-points) and 29 s (bands at 108 k-points) on 4 vCPUs (AMD EPYC).", "r²SCAN single point with band energies, 8 runs (9 atoms, 360 k-points): from 14 s (bands at 273 k-points) to 26 s (bands at 875 k-points) on 16 vCPUs (AMD EPYC), summing to 2.6 min.", "BoltzTraP2, band interpolation and Boltzmann transport, 5 runs (9 atoms, 7 bands): from 5 s (56 irreducible k-points) to 36 s (1,750 irreducible k-points) on 4 vCPUs (AMD EPYC), summing to 62 s.", "Together these used 49 vCPU-minutes."]}}